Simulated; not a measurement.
{"formula": "In4SbTe3", "space_group": "I4/mmm", "property": "Bader charges", "method": {"name": "r²SCAN+rVV10, with Bader's analysis of the density", "program": "our DFT code", "known_error": "In our tests on over 100 crystals, our DFT code's and VASP's mean charges of an element differed by 0.01 e in the median, and by about 0.3 e at most, in perchlorates, where our DFT code's match a calculation with all the electrons."}, "notes": ["A Bader charge is not an oxidation state: in a salt it's usually smaller, and in an alloy it also counts how the atoms share the space.", "Our own script averages the atoms' charges, and gives any maximum of the density on a bond between two like atoms of a non-metal or metalloid to those atoms.", "Electrons between the atoms, as in an electride, count as an atom's unless the density has a maximum there.", "The values leave out spin–orbit coupling."], "structure": {"cell": {"a": 6.142, "c": 12.314}, "sites": [["In", "4c", 0, 0.5, 0], ["In", "4e", 0, 0, 0.2454], ["Sb", "2a", 0, 0, 0], ["Te", "2b", 0, 0, 0.5], ["Te", "4d", 0, 0.5, 0.25]], "relaxed_in": "r²SCAN+rVV10", "starting_structure": "a calculated one from the Materials Project"}, "values": {"mean_charges_e": {"In": 0.64, "Sb": -0.52, "Te": -0.68}, "mean_basin_volumes_Å3": {"In": 22.7, "Sb": 34.2, "Te": 35.8}}, "ground_state": {"method": "r²SCAN+rVV10", "program": "our DFT code", "energy_above_hull_meV_per_atom": 42, "magnetic_order": "none"}, "run_times": {"this_property": ["Our DFT code, r²SCAN+rVV10 single point with Bader charges (8 atoms, 392 k-points): 26 s on 4 vCPUs (AMD EPYC)."]}}